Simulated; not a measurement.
{"material": "amorphous SiO₂/largely crystalline HfO₂ with an oxide layer of 75% Gd and 25% Be", "family": "dipole layers between amorphous silica and largely crystalline hafnia", "design": {"dopant": "Be", "codopant": "Gd", "share": 75}, "added_cations_1e14_per_cm2": {"Be": 1.81, "Gd": 5.44}, "method": "Learned potentials made this structure. NEP89 quenched the two films, and PET-MAD relaxed them, and then, with every mass set to 25 u, melted the middle of the stack at 5000 K, held it at 3200 K for 4.5 ps, cooled it to 1400 K in 9 ps and then to 100 K, and relaxed it. r²SCAN in VASP at 420 eV (PAW, Γ point, dipole correction) then relaxed it for up to 12 steps, towards 0.12 eV/Å. Atoms tagged 0 stayed where the potentials put them, and those tagged 2 moved as one body. A threshold shift is the vacuum step of a blank, which is the same stack with a layer of HfO₂, less this stack's. The learned potential is poor for open 4f shells, so it melted Y in place of Gd, and only the DFT relaxation tells the two apart. There Gd is trivalent, with its 4f electrons held in the core, so their levels are left out of the gap. Our DFT code has no PAW file of Eu, Gd or Yb with 4f in the core, so VASP calculated these cells. The undoped ones are our DFT code's.", "check_against_measurements": "This method missed its check: for six elements, differences between mean shifts were 0.32 V off, where 0.25 was allowed and predicting no change gives 0.44. That supports a large change's direction, and not its size. The other quantities are unchecked. No measured shift was compared for Be. Measured with Gd alone, in other stacks: about −0.35 V from a cap of unknown dose, though +0.11 V without the gate's silicon overlayer (Caraveo-Frescas et al., Applied Physics Letters, 2012).", "limits": "There is no silicon channel, gate metal or fixed charge, and the layer was put at the interface by hand. The potentials have no explicit long-range electrostatics. PET-MAD's energies favour large dipoles more than r²SCAN's do, so it probably exaggerates differences between layers. The slab's free faces can set its gap. The melt's height is fixed by an assumed volume for each oxide, which the added thickness mostly repeats.", "note": "This is one small glass. Its step scatters from glass to glass by 0.6 to 1.2 V, depending on the layer, so only the mean of many is a prediction. A state's shares are of its weight inside VASP's PAW spheres, and another division would give other shares.", "zero_of_the_shifts": "The blank only adds HfO₂ to HfO₂, which should shift nothing, yet its vacuum step lies 0.26 ± 0.05 V from that of the stack with no layer, for an unknown cause. So the zero of these shifts is unsure by about that much, and those from the blank were mostly more negative than the measured ones.", "threshold_shift_of_all_cells_V": {"mean": -0.339, "standard_error": 0.062, "cells": 125, "mean_from_the_stack_with_no_layer": -0.072}, "r2SCAN": {"vacuum_step_hafnia_less_silica_eV": -2.237, "slab_gap_eV": 3.93, "highest_filled_state_shares": {"O": 0.98, "Si": 0.0, "Hf": 0.0, "Be": 0.01, "Gd": 0.01}, "lowest_empty_state_shares": {"O": 0.14, "Si": 0.0, "Hf": 0.86, "Be": 0.0, "Gd": 0.0}, "threshold_shift_V": 0.619, "largest_force_left_eV_per_angstrom": 0.104, "dopants": {"Be": {"effective_coordination_number": 2.93, "oxygen_bond_angstrom": 1.548, "share_of_its_oxygens_on_Si": 0.5, "share_of_its_oxygens_on_Hf": 0.5}, "Gd": {"effective_coordination_number": 4.64, "oxygen_bond_angstrom": 2.249, "share_of_its_oxygens_on_Si": 0.69, "share_of_its_oxygens_on_Hf": 0.46}}, "Si_O_Si_bridges": 39, "oxygens_on_one_Si": 18, "O_O_bonds": 0}, "structure_from_the_learned_potentials": {"cell_angstrom": [10.5, 10.5, 29.0], "elements": "O O O O Si O Si O O O O O Si O O Si Si Si O Si Si O O O Si O Si O O Si O O O Si O O O O O Si Si O O Si O O O O O Si Si O O O O O O Si Si O Si O O O Si Si O O Si O O Si O O Hf Hf O O O O O O O O O Hf Hf O Hf O Hf Hf Hf Hf O O Hf O Hf O O O O O O O O Hf Hf O Hf Hf Hf O O O Hf O O O O O O Hf O Hf O O O O O O Hf Hf O O O Hf O O O O Hf Hf O O Be Be O Gd Gd O O Gd O O O Gd Gd O Gd O O", "tags": "1011000011011110101110010000111011011111000100010111010000001110010100101121121211222112121112222122121112122222112222212112111112122121111222121111111111111111111", "positions_angstrom": [[1.534, 1.504, 12.996], [8.443, 6.073, 7.894], [7.12, 6.825, 12.184], [4.793, 1.11, 10.026], [9.724, 2.888, 8.375], [2.887, 0.908, 8.08], [4.263, 3.494, 7.048], [10.034, 6.24, 5.884], [0.999, 9.294, 10.038], [2.358, 1.931, 10.433], [4.219, 4.968, 6.381], [9.769, 6.528, 10.313], [3.507, 1.797, 9.317], [5.116, 6.085, 10.567], [1.547, 6.289, 13.468], [7.697, 0.242, 5.905], [2.055, 2.654, 11.838], [8.454, 5.959, 6.261], [0.781, 3.605, 11.807], [6.267, 4.335, 14.074], [6.504, 5.584, 11.316], [3.634, 6.554, 8.243], [2.22, 6.694, 6.078], [10.066, 0.551, 14.513], [1.938, 1.7, 6.994], [7.77, 4.581, 5.671], [6.352, 8.117, 6.165], [4.83, 7.526, 6.02], [7.563, 5.101, 10.175], [5.964, 0.357, 10.832], [7.236, 7.715, 14.766], [3.028, 2.708, 6.292], [8.92, 8.879, 9.116], [8.927, 5.569, 9.359], [8.655, 2.882, 7.188], [9.175, 2.007, 9.61], [4.231, 8.113, 13.747], [2.691, 4.977, 10.164], [3.39, 3.203, 12.547], [10.499, 1.787, 13.528], [7.491, 9.409, 8.548], [9.236, 10.458, 5.462], [0.541, 7.594, 7.979], [1.884, 8.699, 11.228], [6.641, 9.567, 5.433], [3.904, 3.24, 8.64], [10.012, 4.357, 9.01], [6.583, 9.746, 9.851], [6.643, 8.289, 7.748], [3.632, 6.206, 9.852], [7.92, 7.711, 13.263], [2.939, 9.695, 11.903], [7.672, 0.173, 7.539], [0.765, 8.344, 12.365], [0.144, 10.117, 7.746], [0.609, 8.67, 5.578], [5.844, 3.1, 6.877], [0.024, 8.908, 8.827], [0.727, 7.261, 6.379], [7.322, 1.73, 5.353], [0.499, 7.531, 13.744], [6.334, 4.373, 12.42], [2.709, 7.394, 10.688], [1.306, 0.767, 5.821], [0.179, 10.134, 6.116], [4.057, 9.608, 13.071], [0.671, 2.4, 7.794], [9.424, 6.984, 13.696], [3.73, 6.478, 6.645], [7.495, 7.1, 5.619], [5.41, 10.21, 12.293], [7.357, 3.101, 6.259], [7.281, 8.57, 19.463], [0.098, 3.076, 14.522], [7.33, 7.154, 23.219], [9.04, 1.984, 18.155], [9.582, 7.183, 17.671], [8.478, 1.905, 23.647], [5.368, 3.128, 17.691], [8.804, 3.656, 21.834], [2.79, 4.31, 15.247], [10.37, 1.934, 19.918], [3.228, 5.401, 23.644], [0.83, 3.652, 21.641], [0.791, 8.904, 23.599], [0.741, 10.366, 19.38], [6.442, 1.675, 16.54], [8.479, 8.903, 23.647], [6.182, 3.841, 19.457], [6.079, 3.657, 21.634], [3.591, 1.873, 18.231], [0.735, 3.944, 19.549], [1.243, 7.127, 17.224], [7.33, 3.654, 23.22], [3.234, 8.908, 23.643], [6.038, 8.906, 23.588], [4.67, 8.907, 22.114], [6.551, 0.107, 15.312], [9.922, 8.905, 22.125], [3.233, 1.905, 23.643], [7.419, 0.714, 18.229], [3.549, 3.654, 21.826], [5.087, 1.869, 19.932], [4.749, 8.951, 19.955], [0.035, 3.447, 17.751], [3.554, 7.155, 21.834], [0.721, 8.291, 15.159], [4.669, 1.906, 22.113], [7.333, 0.153, 23.22], [0.789, 1.906, 23.602], [9.921, 1.906, 22.126], [2.083, 3.653, 23.224], [6.022, 10.46, 19.468], [3.742, 0.031, 14.385], [8.802, 7.158, 21.829], [6.033, 5.405, 23.591], [2.083, 7.154, 23.224], [6.08, 7.153, 21.632], [0.832, 7.157, 21.64], [7.918, 3.137, 19.322], [3.553, 0.157, 21.827], [10.344, 0.497, 17.681], [10.014, 8.834, 20.015], [2.088, 0.154, 23.225], [1.88, 5.791, 18.623], [5.686, 7.246, 19.281], [9.961, 5.435, 20.011], [7.18, 5.807, 19.272], [2.717, 3.557, 19.082], [0.785, 5.409, 23.592], [7.632, 4.733, 14.802], [8.476, 5.407, 23.643], [4.667, 5.404, 22.116], [3.325, 6.16, 14.532], [6.037, 1.907, 23.587], [1.43, 9.012, 17.841], [3.01, 7.096, 16.188], [8.841, 7.201, 19.483], [4.95, 0.391, 17.64], [8.806, 0.154, 21.834], [0.832, 0.154, 21.644], [6.081, 0.154, 21.634], [1.035, 3.798, 16.01], [9.917, 5.408, 22.119], [5.116, 5.413, 14.455], [5.618, 7.564, 17.394], [3.176, 5.062, 19.096], [8.628, 1.825, 10.977], [5.81, 2.806, 14.658], [5.388, 8.77, 15.699], [8.645, 6.244, 15.794], [7.164, 1.291, 11.391], [2.385, 1.888, 16.436], [7.767, 0.529, 13.489], [9.308, 1.821, 12.436], [0.337, 5.65, 15.995], [8.216, 2.42, 16.413], [0.971, 5.578, 11.197], [1.078, 10.368, 15.998], [2.509, 0.666, 19.241], [3.624, 2.315, 14.407], [4.566, 5.428, 19.763], [8.217, 9.17, 12.747]]}, "structure_after_r2SCAN": {"cell_angstrom": [10.5, 10.5, 29.0], "elements": "O O O O Si O Si O O O O O Si O O Si Si Si O Si Si O O O Si O Si O O Si O O O Si O O O O O Si Si O O Si O O O O O Si Si O O O O O O Si Si O Si O O O Si Si O O Si O O Si O O Hf Hf O O O O O O O O O Hf Hf O Hf O Hf Hf Hf Hf O O Hf O Hf O O O O O O O O Hf Hf O Hf Hf Hf O O O Hf O O O O O O Hf O Hf O O O O O O Hf Hf O O O Hf O O O O Hf Hf O O Be Be O Gd Gd O O Gd O O O Gd Gd O Gd O O", "tags": "1011000011011110101110010000111011011111000100010111010000001110010100101121121211222112121112222122121112122222112222212112111112122121111222121111111111111111111", "positions_angstrom": [[1.655, 1.533, 12.941], [8.443, 6.073, 7.894], [7.165, 6.797, 12.03], [4.81, 1.144, 10.03], [9.724, 2.888, 8.375], [2.887, 0.908, 8.08], [4.263, 3.494, 7.048], [10.034, 6.24, 5.884], [1.018, 9.31, 10.001], [2.338, 1.912, 10.373], [4.219, 4.968, 6.381], [9.686, 6.539, 10.306], [3.523, 1.793, 9.296], [5.103, 6.052, 10.533], [1.621, 6.292, 13.332], [7.697, 0.242, 5.905], [2.126, 2.68, 11.755], [8.454, 5.959, 6.261], [0.811, 3.576, 11.821], [6.352, 4.345, 13.963], [6.507, 5.544, 11.217], [3.634, 6.554, 8.243], [2.22, 6.694, 6.078], [10.17, 0.543, 14.308], [1.938, 1.7, 6.994], [7.77, 4.581, 5.671], [6.352, 8.117, 6.165], [4.83, 7.526, 6.02], [7.536, 5.016, 10.081], [5.991, 0.386, 10.815], [7.339, 7.774, 14.53], [3.028, 2.708, 6.292], [8.92, 8.881, 9.118], [8.901, 5.551, 9.336], [8.655, 2.882, 7.188], [9.176, 1.992, 9.581], [4.264, 8.061, 13.513], [2.682, 4.952, 10.13], [3.496, 3.228, 12.386], [10.584, 1.843, 13.373], [7.491, 9.409, 8.548], [9.236, 10.458, 5.462], [0.541, 7.594, 7.979], [1.934, 8.712, 11.148], [6.641, 9.567, 5.433], [3.904, 3.24, 8.64], [10.012, 4.357, 9.01], [6.574, 9.754, 9.842], [6.643, 8.289, 7.748], [3.625, 6.184, 9.826], [8.023, 7.712, 13.025], [3.013, 9.738, 11.731], [7.672, 0.173, 7.539], [0.861, 8.426, 12.335], [0.144, 10.117, 7.746], [0.609, 8.67, 5.578], [5.844, 3.1, 6.877], [0.024, 8.908, 8.827], [0.727, 7.261, 6.379], [7.322, 1.73, 5.353], [0.564, 7.513, 13.626], [6.364, 4.344, 12.321], [2.72, 7.379, 10.647], [1.306, 0.767, 5.821], [0.179, 10.134, 6.116], [4.067, 9.587, 12.939], [0.671, 2.4, 7.794], [9.504, 6.957, 13.491], [3.73, 6.478, 6.645], [7.495, 7.1, 5.619], [5.436, 10.245, 12.274], [7.357, 3.101, 6.259], [7.297, 8.64, 19.164], [0.142, 3.085, 14.419], [7.361, 7.227, 22.893], [9.121, 2.014, 17.827], [9.684, 7.255, 17.463], [8.509, 1.978, 23.321], [5.409, 3.184, 17.42], [8.835, 3.729, 21.508], [2.891, 4.32, 15.008], [10.372, 2.0, 19.628], [3.259, 5.474, 23.318], [0.861, 3.725, 21.315], [0.822, 8.977, 23.274], [0.798, 10.413, 19.076], [6.498, 1.698, 16.331], [8.51, 8.976, 23.321], [6.243, 3.917, 19.149], [6.11, 3.73, 21.308], [3.65, 1.947, 18.003], [0.761, 4.024, 19.25], [1.296, 7.183, 16.988], [7.361, 3.728, 22.894], [3.265, 8.981, 23.317], [6.068, 8.979, 23.262], [4.701, 8.98, 21.788], [6.533, 0.125, 15.142], [9.952, 8.978, 21.799], [3.264, 1.978, 23.317], [7.492, 0.782, 18.035], [3.58, 3.728, 21.5], [5.129, 1.95, 19.654], [4.778, 8.999, 19.653], [0.06, 3.506, 17.48], [3.585, 7.228, 21.508], [0.738, 8.27, 15.044], [4.7, 1.98, 21.788], [7.364, 0.226, 22.894], [0.82, 1.979, 23.276], [9.952, 1.979, 21.8], [2.114, 3.726, 22.898], [6.06, 10.504, 19.182], [3.654, -0.086, 14.3], [8.833, 7.231, 21.503], [6.064, 5.478, 23.265], [2.114, 7.228, 22.899], [6.111, 7.226, 21.306], [0.863, 7.23, 21.314], [7.972, 3.276, 18.876], [3.584, 0.23, 21.501], [10.451, 0.562, 17.385], [10.021, 8.923, 19.721], [2.119, 0.227, 22.9], [1.911, 5.836, 18.376], [5.722, 7.294, 19.016], [9.99, 5.508, 19.711], [7.226, 5.888, 19.029], [2.741, 3.616, 18.78], [0.816, 5.482, 23.266], [7.74, 4.708, 14.656], [8.506, 5.48, 23.318], [4.698, 5.477, 21.79], [3.424, 6.152, 14.336], [6.068, 1.98, 23.261], [1.52, 9.054, 17.63], [3.078, 7.123, 15.958], [8.866, 7.282, 19.221], [4.998, 0.45, 17.417], [8.837, 0.228, 21.508], [0.863, 0.227, 21.319], [6.112, 0.227, 21.308], [1.149, 3.849, 15.808], [9.948, 5.481, 21.794], [5.239, 5.464, 14.356], [5.74, 7.488, 17.126], [3.212, 5.109, 18.812], [8.63, 1.838, 10.932], [5.891, 2.829, 14.532], [5.438, 8.733, 15.46], [8.693, 6.293, 15.63], [7.192, 1.311, 11.371], [2.472, 1.975, 16.24], [7.933, 0.48, 13.428], [9.371, 1.866, 12.32], [0.425, 5.687, 15.787], [8.311, 2.274, 16.053], [0.92, 5.557, 11.129], [1.274, 10.405, 15.714], [2.541, 0.754, 18.982], [3.737, 2.279, 14.24], [4.598, 5.482, 19.469], [8.348, 9.156, 12.49]]}, "run_times": ["melt and quench of 2 cells with the learned potential PET-MAD, 64 runs (163 atoms): 2,070 to 7,181 s each on 4 vCPUs (AMD EPYC, Intel Xeon).", "r²SCAN relaxation in VASP, 127 runs (163 atoms): 736 to 7,932 s each on 16 vCPUs (AMD EPYC, Intel Xeon).", "HSE06 single point in VASP, 4 runs (163 atoms): 1,262 to 3,246 s each on 16 vCPUs (AMD EPYC)."]}